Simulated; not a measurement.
{"formula": "C10H10FNO3S", "space_group": "P-1", "property": "effective masses", "method": {"name": "r²SCAN+rVV10 without spin–orbit coupling or phonons, as the bare bands' conductivity masses, averaged over each edge's carriers at 300 K", "program": "The DFT code and BoltzTraP2 26.3.1"}, "notes": ["A carrier's mass is the harmonic mean over directions.", "The distance to the next band is the least at one k-point, among the states within 0.1 eV of the edge.", "Coordinates of k are in the reciprocal axes of the conventional cell."], "caution": "Some of these results are doubtful; see the notes after them.", "structure": {"cell": {"a": 7.291, "b": 8.323, "c": 8.851, "alpha": 105.5, "beta": 98.3, "gamma": 95.66}, "sites": [["C", "2i", 0.0202, 0.2566, 0.0905], ["C", "2i", 0.0878, 0.454, 0.7518], ["C", "2i", 0.2369, 0.0255, 0.6204], ["C", "2i", 0.279, 0.069, 0.7858], ["C", "2i", 0.3293, 0.105, 0.3735], ["C", "2i", 0.3372, 0.1185, 0.5423], ["C", "2i", 0.4197, 0.2017, 0.8706], ["C", "2i", 0.4785, 0.253, 0.6261], ["C", "2i", 0.4801, 0.2513, 0.3698], ["C", "2i", 0.4822, 0.7079, 0.21], ["H", "2i", 0.0293, 0.6073, 0.2103], ["H", "2i", 0.0812, 0.1441, 0.0982], ["H", "2i", 0.1114, 0.7774, 0.9944], ["H", "2i", 0.1196, 0.3426, 0.0584], ["H", "2i", 0.1184, 0.3766, 0.6407], ["H", "2i", 0.1297, 0.9212, 0.553], ["H", "2i", 0.213, 0.4868, 0.8435], ["H", "2i", 0.2049, -0.001, 0.8507], ["H", "2i", 0.3331, 0.5707, 0.4378], ["H", "2i", 0.4538, 0.2343, 0.9996], ["O", "2i", 0.1614, 0.4023, 0.3962], ["O", "2i", 0.2339, 0.0044, 0.2567], ["O", "2i", 0.4841, 0.7108, 0.7469], ["N", "2i", 0.4383, 0.673, 0.4751], ["S", "2i", 0.027, 0.6449, 0.7149], ["F", "2i", 0.3441, 0.5808, 0.1274]], "relaxed_in": "r²SCAN+rVV10", "starting_structure": "a measured one from the Crystallography Open Database"}, "values": {"electron_mass_mₑ": 6.5, "electron_masses_by_direction_mₑ": {"at 14° from c": 3.6, "at 17° from the normal to the ac plane": 9.6, "at 3° from the normal to the bc plane": 13}, "electron_density_of_states_mass_mₑ": 5.9, "effective_density_of_conduction_states_at_300_K_per_cm3": 3.6e+20, "conduction_bottom_at": "zone-boundary point k = (0.5, 0.5, −0.5)", "distance_to_the_next_conduction_band_eV": 0.17, "hole_mass_mₑ": 7.8, "hole_masses_by_direction_mₑ": {"at 17° from [11−1]": 3.9, "at 17° from [1−10]": 13, "at 17° from [101]": 18}, "hole_density_of_states_mass_mₑ": 8.6, "effective_density_of_valence_states_at_300_K_per_cm3": 6.3e+20, "valence_top_at": "near k = (0.05, 0.18, 0.16)", "distance_to_the_next_valence_band_eV": 0.0}, "ground_state": {"method": "r²SCAN+rVV10", "program": "dft", "energy_above_hull_meV_per_atom": 276, "magnetic_order": "none"}, "notes_on_the_results": {"notes": ["HSE06 puts the valence top at Γ, so the holes' masses may differ from these.", "The remaining notes are on the crystal's structure and ground state.", "Its volume ends 5% smaller than in the measured structure from which it began. The calculation leaves out thermal and zero-point expansion.", "In our tests on crystals of molecules, so narrow a gap in r²SCAN+rVV10 was typically 25 to 40% narrower than HSE06's, which may itself be too narrow."], "on_the_method": {"known_error": "We have no test on crystals of molecules or on bands as narrow as its electrons' and holes', whose masses depend strongly on the functional, and whose real carriers often hop as small polarons."}}, "run_times": {"this_property": ["r²SCAN+rVV10 single point with band energies, 6 runs (52 atoms, 24 k-points): from 19 s (bands at 1 k-point) to 72 s (bands at 320 k-points) on 16 vCPUs (Intel Xeon), summing to 4.2 min.", "BoltzTraP2, band interpolation and Boltzmann transport (52 atoms, 8 bands, 487 irreducible k-points): 6 s on 4 vCPUs (AMD EPYC).", "Together these used 68 vCPU-minutes."]}}